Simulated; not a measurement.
{"formula": "Ba4Ta3VO12", "space_group": "Im-3m", "property": "magnetocrystalline anisotropy and orbital moments", "method": {"name": "r²SCAN with spin–orbit coupling, by second variation with a local stand-in for r²SCAN's exchange–correlation kernel in the spins' response", "program": "dft", "known_error": "On 20 ferromagnetic metals in our tests, given their measured structures and orders, it had the measured easy direction for 15 and the anisotropy constant within a factor of two for 10, but another order can reverse its sign."}, "notes": ["The finest k-mesh has 216 points, with 153 empty bands and a smearing of 0.1 eV.", "By its cubic symmetry the crystal has no anisotropy of second order.", "The remaining notes are on the crystal's structure and ground state.", "r²SCAN+U can choose the wrong magnetic order, or give one to a crystal that really has none."], "caution": "The crystal's structure or ground state is in some doubt; see the notes after the results.", "structure": {"cell": {"a": 8.18}, "sites": [["Ba", "8c", 0.25, 0.25, 0.25], ["Ta", "6b", 0, 0.5, 0.5], ["V", "2a", 0, 0, 0], ["O", "12d", 0.25, 0, 0.5], ["O", "12e", 0.2597, 0, 0]], "relaxed_in": "r²SCAN+U (U = 1 eV on V)", "starting_structure": "a calculated one from the Alexandria database"}, "values": {"anisotropy_constant_MJ_per_m3": null}, "ground_state": {"method": "r²SCAN+U", "program": "dft", "energy_above_hull_meV_per_atom": 29, "magnetic_order": "ferromagnetic"}, "notes_on_the_results": {"notes": ["None of the figures below is given as a value, since it is an oxide or a halide that comes out as a metal, which is often false and then spoils the anisotropy.", "Spin–orbit coupling is added to the collinear state by second variation. In r²SCAN the spin moments within atomic spheres are Ta −0.06, V 1.95 μB. This calculation leaves out the U, so its moments and gap differ from the ground state's. The net spin moment gives μ₀M = 0.09 T.", "Orbital moments within atomic spheres, in second variation, with the spins along a, and positive where parallel to the atom's spin: Ta −0.044; V −0.025 μB.", "The remaining notes are on the crystal's structure and ground state.", "The V ions lie on a symmetry axis and, by a rough count from the net moment, may have their d level partly filled. Uniform strains that split it led to no clearly lower state, but no run started from a Jahn–Teller distortion that alternates from ion to ion. So r²SCAN+U could have missed a gap that needs such a distortion, or an order of the orbitals or charges.", "The ground state's Fermi level lies about 0.6 eV above a gap of about 0.4 eV, with 1 electron between them for every 20 atoms.", "The crystal comes out as a metal with its U, which suits insulators: a U favours moments, and an order of charges or orbitals that would open a gap can be missed."]}, "run_times": {"this_property": ["r²SCAN single point with force-theorem magnetic anisotropy (20 atoms, 6×6×6 k-mesh, spin-polarised): 32 s on 16 vCPUs (AMD EPYC)."]}}